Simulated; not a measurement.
{"material": "amorphous SiO₂/largely crystalline HfO₂ with an oxide layer of 75% Ho and 25% Nb", "family": "dipole layers between amorphous silica and largely crystalline hafnia", "design": {"dopant": "Nb", "codopant": "Ho", "share": 75}, "added_cations_1e14_per_cm2": {"Ho": 5.44, "Nb": 1.81}, "method": "Learned potentials made this structure. NEP89 quenched the two films, and PET-MAD relaxed them, and then, with every mass set to 25 u, melted the middle of the stack at 5000 K, held it at 3200 K for 4.5 ps, cooled it to 1400 K in 9 ps and then to 100 K, and relaxed it. r²SCAN in our DFT code at 500 eV (PAW, Γ point, dipole correction) then relaxed it for up to 12 steps, towards 0.12 eV/Å. Atoms tagged 0 stayed where the potentials put them, and those tagged 2 moved as one body. The undoped stacks' and crystalline oxides' values were calculated beforehand in our DFT code, with the same PAW files. A threshold shift is the vacuum step of a blank, which is the same stack with a layer of HfO₂, less this stack's. The learned potential is poor for open 4f shells, so it melted Y in place of Ho, and only the DFT relaxation tells the two apart. There Ho is trivalent, with its 4f electrons held in the core, so their levels are left out of the gap.", "check_against_measurements": "This method missed its check: for six elements, differences between mean shifts were 0.32 V off, where 0.25 was allowed and predicting no change gives 0.44. That supports a large change's direction, and not its size. The other quantities are unchecked. No measured shift was compared for Ho. No measured shift was compared for Nb.", "limits": "There is no silicon channel, gate metal or fixed charge, and the layer was put at the interface by hand. The potentials have no explicit long-range electrostatics. PET-MAD's energies favour large dipoles more than r²SCAN's do, so it probably exaggerates differences between layers. The slab's free faces can set its gap. The melt's height is fixed by an assumed volume for each oxide, which the added thickness mostly repeats.", "note": "This is one small glass. Its step scatters from glass to glass by 0.6 to 1.2 V, depending on the layer, so only the mean of many is a prediction. A state's shares are as our DFT code divides it among the atoms, and another division would give other shares.", "caution": "Some of these results are doubtful; see the notes after them.", "zero_of_the_shifts": "The blank only adds HfO₂ to HfO₂, which should shift nothing, yet its vacuum step lies 0.26 ± 0.05 V from that of the stack with no layer, for an unknown cause. So the zero of these shifts is unsure by about that much, and those from the blank were mostly more negative than the measured ones.", "threshold_shift_of_all_cells_V": {"mean": -0.393, "standard_error": 0.077, "cells": 127, "mean_from_the_stack_with_no_layer": -0.137}, "r2SCAN": {"vacuum_step_hafnia_less_silica_eV": -1.53, "slab_gap_eV": 2.91, "highest_filled_state_shares": {"O": 0.93, "Si": 0.03, "Hf": 0.02, "Ho": 0.02, "Nb": 0.0}, "lowest_empty_state_shares": {"O": 0.32, "Si": 0.02, "Hf": 0.0, "Ho": 0.01, "Nb": 0.65}, "threshold_shift_V": -0.365, "largest_force_left_eV_per_angstrom": 0.113, "dopants": {"Ho": {"effective_coordination_number": 5.28, "oxygen_bond_angstrom": 2.248, "share_of_its_oxygens_on_Si": 0.38, "share_of_its_oxygens_on_Hf": 0.62}, "Nb": {"effective_coordination_number": 4.23, "oxygen_bond_angstrom": 1.901, "share_of_its_oxygens_on_Si": 0.44, "share_of_its_oxygens_on_Hf": 0.33}}, "Si_O_Si_bridges": 42, "oxygens_on_one_Si": 12, "O_O_bonds": 0}, "structure_from_the_learned_potentials": {"cell_angstrom": [10.5, 10.5, 29.0], "elements": "O O O O Si Si O Si Si Si Si O O Si O O O O Si O O O Si O O O Si Si O Si Si Si Si O O O O Si O O O Si O Si O O O O Si O O O O O O Si Si O Si O O O O O Si O O O O Si O O Hf O O O O O O O O O O O O O O Hf O Hf O Hf O O Hf O O O O O Hf Hf O Hf O O O O O Hf O Hf Hf Hf O Hf O Hf O Hf O O O O O O Hf Hf Hf O Hf O O O Hf Hf Hf O O O O Hf Hf O Ho O O Ho O O O O O Ho O Nb O O Ho O Ho Nb O Ho O O", "tags": "1110011010111111010010010010010001010111011110111000001101001110101001011121111211222112221122121211212122222221122212121212111222121121211211121111111111111111111111", "positions_angstrom": [[1.888, 2.797, 9.699], [1.184, 6.953, 12.352], [0.998, 4.741, 11.11], [1.158, 9.436, 7.119], [10.282, 9.322, 7.925], [6.942, 6.674, 12.023], [2.269, 8.474, 14.155], [3.871, 9.848, 6.433], [1.868, 1.628, 10.8], [7.702, 5.45, 6.385], [3.997, 0.142, 9.313], [4.409, 7.322, 10.713], [10.163, 8.041, 14.261], [0.866, 8.25, 13.275], [5.696, 6.166, 12.977], [7.318, 3.802, 13.907], [6.388, 6.367, 6.186], [0.362, 1.124, 10.844], [8.786, 3.986, 8.778], [4.925, 8.612, 6.263], [10.333, 4.495, 8.84], [4.45, 1.598, 8.755], [5.206, 7.167, 6.946], [8.83, 10.387, 11.84], [5.641, 7.363, 8.511], [8.546, 9.056, 5.345], [4.573, 5.151, 13.469], [4.771, 2.083, 7.241], [7.656, 3.997, 5.65], [1.24, 4.268, 9.531], [1.164, 9.407, 5.507], [3.706, 4.853, 7.841], [9.131, 0.048, 5.748], [4.716, 4.995, 9.125], [3.899, 6.18, 6.906], [8.357, 3.655, 10.264], [9.299, 10.493, 7.378], [6.237, 2.706, 13.509], [6.593, 8.275, 11.815], [5.28, 1.919, 14.619], [9.624, 7.906, 7.465], [10.246, 10.141, 11.061], [4.727, 8.957, 15.223], [8.486, 1.017, 12.995], [5.118, 9.84, 10.165], [0.422, 7.996, 5.099], [3.139, 5.254, 12.721], [6.648, 5.975, 10.572], [5.338, 6.364, 9.734], [3.931, 3.467, 7.01], [6.352, 2.299, 7.109], [4.395, 0.877, 6.198], [0.125, 0.099, 5.042], [2.744, 9.601, 5.248], [8.369, 0.513, 14.569], [3.628, 9.321, 14.064], [9.46, 7.758, 5.829], [0.712, 9.403, 12.138], [7.792, 2.586, 6.456], [8.871, 6.288, 5.609], [4.481, 5.277, 15.042], [6.913, 1.536, 12.633], [8.342, 6.2, 12.555], [8.246, 1.367, 5.466], [5.096, 8.694, 11.316], [8.867, 2.793, 7.667], [4.267, 9.266, 12.587], [2.251, 5.004, 8.54], [7.91, 5.144, 7.99], [1.568, 5.428, 12.491], [3.472, 9.816, 8.021], [10.281, 9.426, 9.574], [1.935, 2.514, 18.7], [5.918, 7.738, 18.251], [1.478, 9.44, 23.956], [0.601, 7.519, 18.021], [5.691, 9.441, 20.072], [9.721, 5.541, 15.84], [5.63, 2.325, 20.003], [6.721, 5.942, 23.958], [0.691, 4.137, 18.093], [0.493, 1.154, 18.055], [1.793, 7.69, 22.139], [9.536, 9.445, 23.906], [9.532, 5.949, 23.913], [8.426, 2.466, 20.257], [8.453, 4.196, 18.271], [5.573, 0.692, 23.527], [4.323, 4.199, 21.946], [8.165, 5.946, 22.436], [3.349, 7.456, 18.0], [4.46, 7.723, 19.799], [4.323, 0.692, 21.941], [7.048, 4.194, 22.143], [7.135, 5.937, 18.654], [7.047, 0.694, 22.142], [3.169, 9.388, 20.171], [4.279, 5.952, 23.904], [8.456, 5.892, 20.29], [0.427, 9.505, 19.78], [5.577, 4.194, 23.53], [4.466, 0.594, 19.765], [7.047, 7.694, 22.145], [4.583, 4.17, 19.831], [1.796, 0.692, 22.138], [9.575, 0.694, 21.952], [9.535, 2.444, 23.907], [6.722, 9.444, 23.958], [1.793, 4.196, 22.133], [2.911, 9.442, 22.422], [4.28, 9.445, 23.895], [9.893, 0.756, 19.883], [9.424, 0.911, 16.464], [0.33, 0.692, 23.533], [9.574, 4.196, 21.953], [5.572, 7.693, 23.531], [7.465, 2.106, 16.579], [0.331, 4.193, 23.534], [8.483, 7.64, 18.421], [0.328, 7.691, 23.537], [0.066, 9.786, 16.428], [1.477, 5.939, 23.957], [8.46, 9.446, 20.312], [1.478, 2.446, 23.95], [5.654, 5.958, 20.041], [3.166, 2.424, 20.32], [7.114, 2.406, 18.636], [2.913, 5.944, 22.425], [8.163, 9.444, 22.435], [4.28, 2.444, 23.895], [9.822, 4.216, 19.803], [6.721, 2.443, 23.954], [3.122, 0.848, 18.23], [8.524, 0.684, 18.39], [8.165, 2.443, 22.433], [9.92, 7.687, 19.833], [2.912, 2.445, 22.42], [6.002, 4.143, 18.293], [0.5, 2.519, 20.174], [9.575, 7.691, 21.952], [0.485, 5.912, 19.984], [1.922, 5.906, 18.457], [7.212, 9.377, 18.687], [4.322, 7.692, 21.943], [6.276, 0.285, 15.846], [3.167, 0.378, 14.366], [1.925, 5.586, 16.337], [9.128, 4.192, 12.169], [7.742, 9.45, 16.629], [2.352, 3.011, 15.097], [4.884, 3.542, 12.951], [3.206, 4.159, 18.372], [2.797, 0.397, 10.356], [7.945, 4.208, 15.976], [5.927, 0.542, 18.097], [0.685, 4.429, 15.65], [2.432, 2.168, 12.254], [3.139, 6.004, 20.226], [9.446, 7.89, 16.243], [10.074, 2.819, 15.919], [4.914, 6.958, 16.327], [3.345, 2.172, 13.906], [6.979, 6.084, 16.569], [1.696, 9.556, 18.009], [0.68, 4.691, 13.655], [9.477, 2.253, 12.933]]}, "structure_after_r2SCAN": {"cell_angstrom": [10.5, 10.5, 29.0], "elements": "O O O O Si Si O Si Si Si Si O O Si O O O O Si O O O Si O O O Si Si O Si Si Si Si O O O O Si O O O Si O Si O O O O Si O O O O O O Si Si O Si O O O O O Si O O O O Si O O Hf O O O O O O O O O O O O O O Hf O Hf O Hf O O Hf O O O O O Hf Hf O Hf O O O O O Hf O Hf Hf Hf O Hf O Hf O Hf O O O O O O Hf Hf Hf O Hf O O O Hf Hf Hf O O O O Hf Hf O Ho O O Ho O O O O O Ho O Nb O O Ho O Ho Nb O Ho O O", "tags": "1110011010111111010010010010010001010111011110111000001101001110101001011121111211222112221122121211212122222221122212121212111222121121211211121111111111111111111111", "positions_angstrom": [[1.842, 2.742, 9.598], [1.077, 6.883, 12.167], [0.899, 4.637, 11.01], [1.158, 9.436, 7.119], [10.282, 9.322, 7.925], [6.81, 6.623, 12.094], [2.132, 8.318, 14.056], [3.871, 9.848, 6.433], [1.79, 1.59, 10.715], [7.702, 5.45, 6.385], [3.99, 0.143, 9.307], [4.348, 7.309, 10.667], [10.011, 7.873, 14.044], [0.749, 8.143, 13.132], [5.513, 6.114, 12.993], [7.137, 3.648, 13.674], [6.388, 6.367, 6.186], [0.284, 1.089, 10.752], [8.786, 3.986, 8.778], [4.925, 8.612, 6.263], [10.326, 4.488, 8.727], [4.45, 1.598, 8.755], [5.206, 7.167, 6.946], [8.73, 10.285, 11.658], [5.641, 7.363, 8.511], [8.546, 9.056, 5.345], [4.421, 4.995, 13.341], [4.771, 2.083, 7.241], [7.656, 3.997, 5.65], [1.203, 4.221, 9.446], [1.164, 9.407, 5.507], [3.706, 4.853, 7.841], [9.131, 0.048, 5.748], [4.72, 4.984, 9.114], [3.899, 6.18, 6.906], [8.362, 3.683, 10.264], [9.299, 10.493, 7.378], [6.059, 2.559, 13.251], [6.469, 8.233, 11.908], [5.143, 1.766, 14.391], [9.624, 7.906, 7.465], [10.201, 10.099, 10.996], [4.563, 8.82, 15.085], [8.307, 0.901, 12.784], [5.106, 9.836, 10.167], [0.422, 7.996, 5.099], [3.022, 5.201, 12.565], [6.584, 5.964, 10.617], [5.315, 6.361, 9.722], [3.931, 3.467, 7.01], [6.352, 2.299, 7.109], [4.395, 0.877, 6.198], [0.125, 0.099, 5.042], [2.744, 9.601, 5.248], [8.152, 0.327, 14.324], [3.452, 9.221, 13.962], [9.46, 7.758, 5.829], [0.655, 9.399, 12.106], [7.792, 2.586, 6.456], [8.871, 6.288, 5.609], [4.288, 4.977, 14.917], [6.74, 1.393, 12.375], [8.171, 6.109, 12.679], [8.246, 1.367, 5.466], [5.018, 8.671, 11.295], [8.867, 2.793, 7.667], [4.105, 9.248, 12.499], [2.251, 5.004, 8.54], [7.91, 5.144, 7.99], [1.447, 5.354, 12.362], [3.472, 9.816, 8.021], [10.302, 9.353, 9.552], [1.777, 2.276, 18.352], [5.748, 7.499, 17.961], [1.302, 9.196, 23.63], [0.422, 7.306, 17.73], [5.517, 9.213, 19.764], [9.508, 5.337, 15.609], [5.451, 2.079, 19.702], [6.544, 5.698, 23.632], [0.514, 3.923, 17.73], [0.323, 0.923, 17.735], [1.616, 7.446, 21.813], [9.359, 9.201, 23.58], [9.356, 5.706, 23.587], [8.26, 2.222, 19.942], [8.275, 3.96, 17.976], [5.397, 0.449, 23.201], [4.146, 3.956, 21.62], [7.988, 5.702, 22.11], [3.193, 7.225, 17.687], [4.282, 7.495, 19.486], [4.146, 0.449, 21.615], [6.872, 3.951, 21.817], [6.954, 5.703, 18.367], [6.871, 0.45, 21.816], [2.988, 9.152, 19.844], [4.102, 5.708, 23.578], [8.285, 5.653, 19.978], [0.253, 9.286, 19.456], [5.4, 3.95, 23.204], [4.282, 0.354, 19.439], [6.87, 7.45, 21.819], [4.404, 3.93, 19.511], [1.62, 0.449, 21.812], [9.399, 0.45, 21.626], [9.358, 2.2, 23.581], [6.545, 9.2, 23.632], [1.617, 3.952, 21.807], [2.734, 9.198, 22.096], [4.103, 9.201, 23.57], [9.73, 0.533, 19.567], [9.249, 0.703, 16.18], [0.154, 0.448, 23.207], [9.398, 3.952, 21.627], [5.396, 7.449, 23.205], [7.287, 1.884, 16.3], [0.154, 3.949, 23.208], [8.304, 7.402, 18.126], [0.152, 7.447, 23.211], [-0.157, 9.544, 16.173], [1.301, 5.695, 23.631], [8.291, 9.208, 19.993], [1.301, 2.202, 23.624], [5.47, 5.72, 19.734], [2.987, 2.18, 19.982], [6.933, 2.162, 18.347], [2.737, 5.7, 22.099], [7.986, 9.2, 22.109], [4.104, 2.201, 23.569], [9.653, 3.986, 19.489], [6.545, 2.2, 23.628], [2.939, 0.607, 17.901], [8.35, 0.443, 18.086], [7.989, 2.2, 22.107], [9.75, 7.46, 19.517], [2.736, 2.201, 22.094], [5.828, 3.897, 18.0], [0.341, 2.301, 19.832], [9.399, 7.447, 21.626], [0.311, 5.669, 19.665], [1.764, 5.706, 18.155], [7.034, 9.138, 18.379], [4.146, 7.448, 21.617], [6.132, 0.076, 15.569], [2.964, 0.264, 14.298], [1.745, 5.447, 16.064], [9.024, 4.149, 12.192], [7.542, 9.189, 16.327], [2.171, 2.836, 15.058], [4.718, 3.422, 12.735], [3.024, 3.935, 18.061], [2.765, 0.382, 10.326], [7.77, 3.987, 15.737], [5.752, 0.312, 17.792], [0.494, 4.241, 15.503], [2.271, 2.128, 12.203], [2.962, 5.775, 19.912], [9.236, 7.664, 15.975], [9.857, 2.614, 15.66], [4.776, 6.767, 16.048], [3.187, 2.059, 13.835], [6.794, 5.854, 16.293], [1.485, 9.334, 17.687], [0.56, 4.584, 13.497], [9.288, 2.144, 12.793]]}, "notes_on_the_results": {"known_limit": "Where our DFT code holds a lanthanide's 4f shell in the core, it uses pslibrary's PAW files with an added f projector. That projector was set by agreement with VASP, so a repeat in VASP isn't wholly independent. "}, "run_times": ["melt and quench of 2 cells with the learned potential PET-MAD, 64 runs (166 atoms): 2,017 to 4,886 s each on 4 vCPUs (AMD EPYC, Intel Xeon).", "r²SCAN relaxation in our DFT code, 128 runs (166 atoms): 128 to 1,450 s each on 16 vCPUs (AMD EPYC, Intel Xeon).", "HSE06 single point in our DFT code, 4 runs (166 atoms): 413 to 630 s each on 16 vCPUs (AMD EPYC)."]}